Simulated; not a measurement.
{"formula": "PdPtGe2", "space_group": "Pmc2_1", "property": "orbital make-up of the electronic states", "method": {"name": "r²SCAN, with Löwdin's projections of the states", "program": "our DFT code", "known_error": "In our tests on 61 crystals, our DFT code and VASP agreed within 0.05 eV on a centre and 1 point on a share nine times in ten, but another choice of orbitals often changes a share by 10 to 60% of itself, and typically moves a centre by 0.1 eV, or by 0.3 for an early metal's d and 0.7 for a metal's p."}, "notes": ["Our DFT code projects the states on free atoms' orbitals, made orthogonal by Löwdin's method, and our own script averages over energy, so counts and shares are approximate.", "A shell's centre is the mean energy of the middle 80% of its filled states, over all its element's atoms, and its marks are the means around their 10% and 90% points. Its count includes its share of the bonds, so a formally empty shell has one too.", "Energies are from the Fermi level, and states are counted down to −12 eV, or −17 for Ge 4s and Ge 4p. A shell may have gaps between its marks, so its centre is a mean and needn't be a level. Weight in a distant band can pull a mark far out, and the centre too.", "Densities of states are of both spins, and are converged to about 5%, except beside narrow peaks and in dips. Those at the Fermi level are averaged over about 0.1 eV, so beside a steep edge they take in its tail.", "The rest of the states lies in shells that aren't named, such as most elements' outer s, or in no orbital, as between the atoms. Most metals' empty p shells aren't projected on, so their neighbours' counts and shares take in part of that weight.", "These states are calculated without spin–orbit coupling, which would split Pt 5d."], "caution": "The crystal's structure or ground state is in some doubt; see the notes after the results.", "structure": {"cell": {"a": 3.643, "b": 6.209, "c": 5.766}, "sites": [["Pd", "2a", 0, 0.0541, 0], ["Pt", "2b", 0.5, 0.4397, 0.0011], ["Ge", "2a", 0, 0.3336, 0.313], ["Ge", "2b", 0.5, 0.1682, 0.6878]], "relaxed_in": "r²SCAN", "starting_structure": "a calculated one from the Open Quantum Materials Database"}, "values": {"filled_shells": {"Pd 4d": {"electrons_per_atom": 9.2, "centre_eV": -4.08, "lower_mark_eV": -6.0, "upper_mark_eV": -2.4}, "Pt 5d": {"electrons_per_atom": 9.0, "centre_eV": -4.28, "lower_mark_eV": -6.6, "upper_mark_eV": -2.2}, "Ge 4s": {"electrons_per_atom": 1.5, "centre_eV": -9.2, "lower_mark_eV": -11.6, "upper_mark_eV": -2.6}, "Ge 4p": {"electrons_per_atom": 2.6, "centre_eV": -4.34, "lower_mark_eV": -7.9, "upper_mark_eV": -1.2}}, "states_at_the_fermi_level_per_eV_per_atom": 0.26, "mean_states_per_eV_per_atom_in_ranges_from_the_fermi_level": {"−1.5 to 0 eV": 0.29, "−0.3 to 0 eV": 0.24, "0 to 0.3 eV": 0.29, "0 to 1.5 eV": 0.36}, "shares_at_the_fermi_level_percent": {"Ge 4p": 40, "Pt 5d": 21, "Pd 4d": 17, "Ge 4s": 15, "the rest": 6}, "states_at_the_fermi_level_per_eV_per_atom_of_its_element": {"Pd 4d": 0.17, "Pt 5d": 0.22, "Ge 4s": 0.079, "Ge 4p": 0.21}}, "ground_state": {"method": "r²SCAN", "program": "our DFT code", "energy_above_hull_meV_per_atom": 13, "magnetic_order": "none"}, "notes_on_the_results": {"notes": ["Within 1.5 eV of the Fermi level the density of states, per eV and atom and averaged over about 0.1 eV, is highest (0.43) at the lower end of that range. Within 1.5 eV of the Fermi level it is lowest (0.23) at −0.30 eV.", "The remaining notes are on the crystal's structure and ground state.", "The crystal lies 13 meV per atom above another structure of this formula, one from OQMD in space group P2_1/m."]}, "run_times": {"this_property": ["Our DFT code, r²SCAN single point with density of states (8 atoms, 360 k-points, 2,376-point k-mesh for the density of states): 28 s on 16 vCPUs (AMD EPYC)."]}}